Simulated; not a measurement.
{"formula": "Ba5As2OS", "space_group": "Cmc2_1", "property": "relaxed structure and formation energy", "method": {"name": "r²SCAN+rVV10", "program": "dft", "known_error": "On compounds with a large volume per atom in our tests, it missed measured formation enthalpies by 0.06 eV per atom and volumes by 1.7% on average. Its competing phases and elements may have used any of our builds. Put on one zero, their energies agreed within 0.13 meV per atom in nine of ten, but about one magnetic run in fifty ended in another state."}, "notes": ["The hull is built from a list of measured and predicted phases of these elements, in the same method. Most of those were relaxed by a learned potential and then loosely by DFT, which in a few left the potential's cell as it was.", "A label such as Ba1 counts that element's sites, in the structure's order.", "Our list of phases has no other structure of this formula, so none was compared."], "caution": "Some of these results are doubtful; see the notes after them.", "structure": {"cell": {"a": 4.682, "b": 18.909, "c": 13.19}, "sites": [["Ba", "4a", 0, 0.0054, 0], ["Ba", "4a", 0, 0.137, 0.2252], ["Ba", "4a", 0, 0.1733, 0.5848], ["Ba", "4a", 0, 0.2099, 0.8987], ["Ba", "4a", 0, 0.4635, 0.2482], ["As", "4a", 0, 0.3705, 0.5385], ["As", "4a", 0, 0.3875, 0.9123], ["O", "4a", 0, 0.0427, 0.6739], ["S", "4a", 0, 0.2978, 0.2365]], "relaxed_in": "r²SCAN+rVV10", "before_relaxation": {"source": "a calculated one from the Alexandria database", "space_group": "Cmc2_1", "cell": {"a": 4.699, "b": 19.368, "c": 13.498}, "sites": [["Ba", "4a", 0, 0.0061, 0], ["Ba", "4a", 0, 0.1419, 0.2256], ["Ba", "4a", 0, 0.1715, 0.5857], ["Ba", "4a", 0, 0.2095, 0.8995], ["Ba", "4a", 0, 0.4639, 0.2476], ["As", "4a", 0, 0.3706, 0.5383], ["As", "4a", 0, 0.3869, 0.9094], ["O", "4a", 0, 0.045, 0.67], ["S", "4a", 0, 0.3002, 0.2374]]}}, "values": {"formation_energy_eV_per_atom": -1.913, "energy_above_hull_meV_per_atom": 36, "cohesive_energy_eV_per_atom": 4.49, "band_gap_eV": 0.8, "gap_is_direct": true, "least_direct_gap_eV": 0.8, "density_g_per_cm3": 5.03, "volume_Å3_per_atom": 32.44, "magnetic_order": "none", "dimensions_of_bonding": 3, "is_polar": true, "nearest_neighbours_Å": {"Ba–O": 2.47, "Ba–S": 3.05, "Ba–As": 3.35}, "neighbours": {"Ba1": "1 O at 2.47 Å and 4 As (2 at 3.35 and 2 at 3.43 Å) [BaOAs₄ square pyramid]", "Ba2": "1 S at 3.05 Å, 4 As (2 at 3.40 and 2 at 3.43 Å) and 1 O at 3.47 Å [BaSAs₄O octahedron, uneven bonds, angles 79 to 96°]", "Ba3": "1 O at 2.73 Å, 2 S at 3.13 Å, 3 As (2 at 3.46 and 1 at 3.78 Å) and 1 Ba at 3.56 Å [BaOS₂As₃ octahedron, angles 83 to 103°]", "Ba4": "2 S at 3.18 Å and 3 As (2 at 3.35 and 1 at 3.36 Å) [distorted BaS₂As₃ square pyramid]", "Ba5": "2 O at 2.54 Å (134° apart), 1 S at 3.14 Å, 3 As (1 at 3.55, 1 at 4.18 and 1 at 4.21 Å) and 8 Ba (2 at 4.04, 4 at 4.10 and 2 at 4.11 Å) [1 more As at 4.66 Å]", "As1": "9 Ba at 3.35 to 4.21 Å", "As2": "8 Ba at 3.36 to 3.55 Å", "O": "5 Ba (4 at 2.47 to 2.73 and 1 at 3.47 Å)", "S": "6 Ba at 3.05 to 3.18 Å"}, "lowest_mixture_of_other_formulas": [{"formula": "Ba4As2O", "space_group": "I4mm", "share_of_atoms": 0.778, "formation_energy_eV_per_atom": -1.807, "structure_is_by_analogy": true}, {"formula": "BaS", "space_group": "Fm-3m", "share_of_atoms": 0.222, "formation_energy_eV_per_atom": -2.448, "structure_is_from": "the Materials Project"}], "energy_above_that_mixture_meV_per_atom": 36}, "notes_on_the_results": {"notes": ["DFT reaches this structure both by itself and after a learned potential has taken the relaxation's first steps. No distortion of lower symmetry was looked for, except any that an order of spins or orbitals brings, so the crystal may be unstable against one.", "Through its 3 to 4 As, 0 to 2 O and 0 to 2 S, each Ba shares faces with 0 to 3 Ba, edges with 8 to 11 Ba, and corners with 11 to 14 Ba (Ba–As/O/S–Ba 107 to 180°).", "The formation energy is relative to bcc Ba, grey As, O₂ molecules and orthorhombic S₈.", "No moments survive from a start with parallel spins.", "The band gap is direct, at the zone-boundary point k = (0, 1, 0). Here k is in the reciprocal axes of the conventional cell.", "At its size, the gap in r²SCAN+rVV10 is typically 20 to 40% too narrow, by our tests, and can be under half the real one."]}, "run_times": {"relaxation_and_ground_state": ["The learned potential PET-MAD, first guess at the structure, which DFT may not use (18 atoms): 13 s on 4 vCPUs (AMD EPYC).", "r²SCAN+rVV10 single point, 2 runs (18 atoms, 20 k-points, spin-polarised): 56 to 59 s each on 4 vCPUs (AMD EPYC).", "r²SCAN+rVV10 single point (18 atoms, 80 k-points): 14 s on 16 vCPUs (AMD EPYC).", "r²SCAN+rVV10 relaxation, 2 runs (18 atoms): 16 s (20 k-points, 5 steps) and 26 s (48 k-points, 7 steps) on 16 vCPUs (AMD EPYC).", "r²SCAN+rVV10 single point with band energies, 2 runs (18 atoms, 40 k-points): 19 s (bands at 18 k-points) and 42 s (bands at 66 k-points) on 16 vCPUs (AMD EPYC).", "Together these used 40 vCPU-minutes."]}}